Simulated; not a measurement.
{"material": "SrZrO₃/KTaO₃ on KNbO₃(001)", "family": "junctions of perovskite oxides", "design": {"substrate": "KNbO3", "face": "001", "first": "SrZrO3", "second": "KTaO3"}, "junction": "SrZrO₃/KTaO₃ on KNbO₃(001)", "structure": "perovskite", "substrate": "KNbO₃", "face": "(001)", "method": {"program": "dft", "version": "0.2.0 for most permittivities and relaxations of superlattices", "settings": "PAW at 520 eV. Each layer is relaxed in r²SCAN as a strained bulk crystal. Its band edges are those of a dielectric-dependent hybrid, which is PBE0 with its share of exact exchange set once to the inverse of the layer's electronic permittivity in r²SCAN. r²SCAN adds the shifts from a finer k-mesh and from spin–orbit coupling. The potentials at the atoms of an r²SCAN superlattice line up the two layers, whose middles are held while the interfaces relax, and the barriers are the mean of its two interfaces'."}, "check_against_measurements": {"summary": "The barrier for holes was compared with five measured junctions (Schafranek et al., 2011; Treske et al., 2015; Baniecki et al., 2017; Kim et al., 2019; Hoffmann et al., 2026), which are too few for a verdict. Two of the five are photoemission values that their authors think 0.3 and 0.4 eV too small, and two more junctions were left out since laboratories disagree. Its mean error was 0.58 eV in a value, more than the measured values' mean size of 0.34 eV, and 0.43 eV in a change between two junctions, which beats predicting no change (0.73 eV) only through one of the five. Two barriers calculated as 1.1 eV were measured as 0.16 and 0.30 eV, and one calculated as −0.54 eV as 0.15 eV. HSE06, which hadn't been chosen beforehand, did better on the same five, with 0.37 eV in a value and 0.16 eV in a change. The barrier for electrons did worse than predicting no change, with a mean error of 1.2 eV on six junctions, whose values were derived from valence offsets and gaps, or from tunnelling fits that their authors call underestimates (Kim et al., 2017 and 2019; Cho et al., 2021). Alloys and the gaps are unchecked.", "properties": {"barrier for holes": {"bar": "missed, with too few cases, an error in a change of 0.43 eV, against a bar of 0.35 and 0.73 for predicting no change, and an error in a value of 0.58 eV, against a bar of 0.17", "least_change_taken_as_resolved": "0.75 eV"}}, "failed": {"barrier for electrons": "an error in a change of 0.83 eV, against a bar of 0.13 and 0.27 for predicting no change"}}, "warnings": "An alloy is one small ordered cell, the interfaces are undoped, and the atoms don't vibrate. Whether a layer could be grown, or would relax its strain, separate or take another structure, is untested. Each bulk layer keeps a centre of inversion, so a ferroelectric is calculated unpolarised. The superlattice's free planes can polarise. In five junctions with a titanate, barring their moves in the plane changed the r²SCAN line-up by up to 0.05 eV. Relaxed in the DFT code's r²SCAN, eleven alloys' lattice constants lay from 0.1% below to 0.8% above the interpolated ones, so an alloy's strains can be out by that much. Two B cations in equal amounts are in rock-salt order, whose gap may be far from a random alloy's. The layers share an AO plane at one interface and a BO₂ plane at the other, and the barriers are the mean of the two. Those planes leave no charge even where the cations' valences differ, so any electron gas is left out.", "definitions": "The barrier for electrons is the second layer's conduction edge less the first's, and that for holes is the first's valence edge less the second's. Of the four methods, the last is the result, and the only one that the check against measurements speaks of. The substrate only sets the lattice in the plane. Strain is positive under tension, against a lattice that in an alloy is interpolated linearly between calculated ones.", "barriers_from_the_first_layer_into_the_second_eV": {"r²SCAN": {"electrons": -1.662, "holes": -0.022}, "HSE06": {"electrons": -1.692, "holes": -0.09}, "dielectric-dependent hybrid": {"electrons": -1.779, "holes": -0.265}, "that hybrid with spin–orbit coupling": {"electrons": -1.906, "holes": -0.243}}, "calculated_alignment": "straddling (type I)", "layers": [{"material": "SrZrO₃", "is_an_ordered_model_of_an_alloy": false, "strains_along_the_cell_vectors_in_the_plane_percent": [-2.75, -2.75], "principal_strains_in_the_plane_percent": [-2.75, -2.75], "strain_along_the_growth_percent": 2.79, "mean_bonds_A": {"Zr–O": 2.081}, "mean_B_O_B_angles_degrees": {"in the plane": 151.1, "across the plane": 173.7}, "electronic_permittivity_r2scan": 4.27, "share_of_exact_exchange": 0.234, "orbitals_of_the_edges_r2scan": {"valence": {"O 2p": 0.988, "Zr 4p": 0.011}, "conduction": {"O 2p": 0.036, "Zr 4d": 0.959}}, "gap_eV": {"r²SCAN": 4.298, "HSE06": 5.349, "dielectric-dependent hybrid": 5.945, "that hybrid with spin–orbit coupling": 5.905}, "structure_before_relaxing_A": {"symbols": ["O", "O", "O", "O", "O", "O", "O", "O", "O", "O", "O", "O", "Zr", "Zr", "Zr", "Zr", "Sr", "Sr", "Sr", "Sr"], "cell": [[5.652, 0.0, 0.0], [0.0, 5.652, 0.0], [0.0, 0.0, 8.358838]], "positions": [[1.2717, 1.5543, -0.208956], [4.0977, 1.2717, 0.208956], [1.5543, 4.3803, -0.208956], [4.3803, 4.0977, 0.208956], [0.28262, 0.0, 2.089709], [2.54338, 2.826, 2.089709], [1.5543, 1.2717, 4.388375], [4.3803, 1.5543, 3.970463], [1.2717, 4.0977, 4.388375], [4.0977, 4.3803, 3.970463], [-0.28262, 0.0, 6.269128], [3.10862, 2.826, 6.269128], [0.0, 0.0, 0.0], [2.826, 2.826, 0.0], [0.0, 0.0, 4.179419], [2.826, 2.826, 4.179419], [2.826, 0.0, 2.089709], [0.0, 2.826, 2.089709], [2.826, 0.0, 6.269128], [0.0, 2.826, 6.269128]]}, "structure_after_relaxing_A": {"symbols": ["O", "O", "O", "O", "O", "O", "O", "O", "O", "O", "O", "O", "Zr", "Zr", "Zr", "Zr", "Sr", "Sr", "Sr", "Sr"], "cell": [[5.652, 0.0, 0.0], [0.0, 5.652, 0.0], [0.0, -0.020263, 8.449337]], "positions": [[1.052119, 1.75367, 8.376766], [3.878119, 1.052067, 0.07257], [1.773881, 4.57967, 8.376766], [4.599881, 3.878067, 0.07257], [0.116228, -0.005066, 2.112334], [2.709772, 2.820934, 2.112334], [1.773881, 1.041936, 4.297239], [4.599881, 1.763801, 4.152098], [1.052119, 3.867936, 4.297239], [3.878119, 4.589801, 4.152098], [5.535772, -0.015197, 6.337003], [2.942228, 2.810803, 6.337003], [0.0, -0.0, 0.0], [2.826, 2.826, 0.0], [0.0, -0.010131, 4.224668], [2.826, 2.815869, 4.224668], [2.800912, -0.005066, 2.112334], [0.025088, 2.820934, 2.112334], [2.851088, -0.015197, 6.337003], [-0.025088, 2.810803, 6.337003]]}}, {"material": "KTaO₃", "is_an_ordered_model_of_an_alloy": false, "strains_along_the_cell_vectors_in_the_plane_percent": [0.16, 0.16], "principal_strains_in_the_plane_percent": [0.16, 0.16], "strain_along_the_growth_percent": -0.05, "mean_bonds_A": {"Ta–O": 1.997}, "mean_B_O_B_angles_degrees": {"in the plane": 180.0, "across the plane": 180.0}, "electronic_permittivity_r2scan": 4.91, "share_of_exact_exchange": 0.203, "orbitals_of_the_edges_r2scan": {"valence": {"O 2p": 1.0}, "conduction": {"Ta 5d": 1.0}}, "gap_eV": {"r²SCAN": 2.615, "HSE06": 3.567, "dielectric-dependent hybrid": 3.901, "that hybrid with spin–orbit coupling": 3.755}, "structure_before_relaxing_A": {"symbols": ["O", "O", "O", "O", "O", "O", "O", "O", "O", "O", "O", "O", "Ta", "Ta", "Ta", "Ta", "K", "K", "K", "K"], "cell": [[5.652, 0.0, 0.0], [0.0, 5.652, 0.0], [0.0, 0.0, 7.972373]], "positions": [[1.2717, 1.5543, -0.19932], [4.0977, 1.2717, 0.19932], [1.5543, 4.3803, -0.19932], [4.3803, 4.0977, 0.19932], [0.282586, 0.0, 1.993093], [2.543414, 2.826, 1.993093], [1.2717, 1.5543, 4.185506], [4.0977, 1.2717, 3.786867], [1.5543, 4.3803, 4.185506], [4.3803, 4.0977, 3.786867], [-0.282586, 0.0, 5.97928], [3.108586, 2.826, 5.97928], [0.0, 0.0, 0.0], [2.826, 2.826, 0.0], [0.0, 0.0, 3.986187], [2.826, 2.826, 3.986187], [2.826, 0.0, 1.993093], [0.0, 2.826, 1.993093], [2.826, 0.0, 5.97928], [0.0, 2.826, 5.97928]]}, "structure_after_relaxing_A": {"symbols": ["O", "O", "O", "O", "O", "O", "O", "O", "O", "O", "O", "O", "Ta", "Ta", "Ta", "Ta", "K", "K", "K", "K"], "cell": [[5.652, 0.0, 0.0], [0.0, 5.652, 0.0], [0.0, 0.0, 7.975769]], "positions": [[1.413001, 1.413006, 7.975738], [4.239001, 1.412994, 3.1e-05], [1.412999, 4.239006, 7.975738], [4.238999, 4.238994, 3.1e-05], [3.1e-05, -2.7e-05, 1.993942], [2.825969, 2.825973, 1.993942], [1.413001, 1.413006, 3.987915], [4.239001, 1.412994, 3.987854], [1.412999, 4.239006, 3.987915], [4.238999, 4.238994, 3.987854], [5.651969, 2.7e-05, 5.981826], [2.826031, 2.826027, 5.981826], [0.0, -0.0, 0.0], [2.826, 2.826, 0.0], [0.0, -0.0, 3.987884], [2.826, 2.826, 3.987884], [2.826033, -1.8e-05, 1.993942], [-3.3e-05, 2.825982, 1.993942], [2.825967, 1.8e-05, 5.981826], [3.3e-05, 2.826018, 5.981826]]}}], "superlattice": {"thicknesses_A": {"KTaO₃": 21.9, "SrZrO₃": 27.5}, "atoms_held": [1, 3, 6, 8, 11, 14, 17, 20, 23, 26, 29, 31, 34, 36, 39, 42, 45, 48, 51, 53, 56, 59, 63, 66, 70, 73, 76, 79, 82, 85, 89, 92, 95, 98, 102, 105, 108, 111, 115, 118], "structure_before_relaxing_A": {"symbols": ["O", "O", "O", "O", "O", "O", "O", "O", "O", "O", "O", "O", "O", "O", "O", "O", "O", "O", "O", "O", "O", "O", "O", "O", "O", "O", "O", "O", "O", "O", "O", "O", "O", "Ta", "Ta", "Ta", "Ta", "Ta", "Ta", "Ta", "Ta", "Ta", "Ta", "Ta", "K", "K", "K", "K", "K", "K", "K", "K", "K", "K", "K", "O", "O", "O", "O", "O", "O", "O", "O", "O", "O", "O", "O", "O", "O", "O", "O", "O", "O", "O", "O", "O", "O", "O", "O", "O", "O", "O", "O", "O", "O", "O", "O", "O", "O", "O", "O", "O", "O", "O", "Zr", "Zr", "Zr", "Zr", "Zr", "Zr", "Zr", "Zr", "Zr", "Zr", "Zr", "Zr", "Zr", "Sr", "Sr", "Sr", "Sr", "Sr", "Sr", "Sr", "Sr", "Sr", "Sr", "Sr", "Sr", "Sr"], "cell": [[5.652, 0.0, 0.0], [0.0, 5.652, 0.0], [0.0, -0.065855, 49.39371]], "positions": [[1.413001, 1.347151, 49.393679], [1.413001, 1.413006, 7.975738], [1.413001, 1.413006, 15.951507], [4.239001, 1.412994, 7.9758], [4.239001, 1.412994, 15.951569], [1.412999, 4.173151, 49.393679], [1.412999, 4.239006, 7.975738], [1.412999, 4.239006, 15.951507], [4.238999, 4.238994, 7.9758], [4.238999, 4.238994, 15.951569], [3.1e-05, -2.7e-05, 1.993942], [3.1e-05, -2.7e-05, 9.969711], [3.1e-05, -2.7e-05, 17.94548], [2.825969, 2.825973, 1.993942], [2.825969, 2.825973, 9.969711], [2.825969, 2.825973, 17.94548], [1.413001, 1.413006, 3.987915], [1.413001, 1.413006, 11.963684], [1.413001, 1.413006, 19.939453], [4.239001, 1.412994, 3.987854], [4.239001, 1.412994, 11.963623], [4.239001, 1.412994, 19.939392], [1.412999, 4.239006, 3.987915], [1.412999, 4.239006, 11.963684], [1.412999, 4.239006, 19.939453], [4.238999, 4.238994, 3.987854], [4.238999, 4.238994, 11.963623], [4.238999, 4.238994, 19.939392], [5.651969, 2.7e-05, 5.981826], [5.651969, 2.7e-05, 13.957595], [2.826031, 2.826027, 5.981826], [2.826031, 2.826027, 13.957595], [2.826031, 2.826027, 21.933364], [-0.0, -0.0, 0.0], [-0.0, -0.0, 7.975769], [-0.0, -0.0, 15.951538], [2.826, 2.826, 7.975769], [2.826, 2.826, 15.951538], [-0.0, -0.0, 3.987884], [-0.0, -0.0, 11.963653], [-0.0, -0.0, 19.939422], [2.826, 2.826, 3.987884], [2.826, 2.826, 11.963653], [2.826, 2.826, 19.939422], [2.826033, -1.8e-05, 1.993942], [2.826033, -1.8e-05, 9.969711], [2.826033, -1.8e-05, 17.94548], [5.651967, 2.825982, 1.993942], [5.651967, 2.825982, 9.969711], [5.651967, 2.825982, 17.94548], [2.825967, 1.8e-05, 5.981826], [2.825967, 1.8e-05, 13.957595], [3.3e-05, 2.826018, 5.981826], [3.3e-05, 2.826018, 13.957595], [3.3e-05, 2.826018, 21.933364], [1.052119, 1.768867, 23.973128], [1.052119, 1.748604, 32.422465], [1.052119, 1.728341, 40.871802], [3.878119, 1.047001, 24.118269], [3.878119, 1.026738, 32.567606], [3.878119, 1.006475, 41.016943], [3.878119, 1.052067, 0.07257], [1.773881, 4.594867, 23.973128], [1.773881, 4.574604, 32.422465], [1.773881, 4.554341, 40.871802], [4.599881, 3.873001, 24.118269], [4.599881, 3.852738, 32.567606], [4.599881, 3.832475, 41.016943], [4.599881, 3.878067, 0.07257], [0.116228, -0.010132, 26.158033], [0.116228, -0.030395, 34.60737], [0.116228, -0.050658, 43.056707], [2.709772, 2.815868, 26.158033], [2.709772, 2.795605, 34.60737], [2.709772, 2.775342, 43.056707], [1.773881, 1.03687, 28.342938], [1.773881, 1.016607, 36.792275], [1.773881, 0.996344, 45.241612], [4.599881, 1.758735, 28.197797], [4.599881, 1.738472, 36.647134], [4.599881, 1.718209, 45.096471], [1.052119, 3.86287, 28.342938], [1.052119, 3.842607, 36.792275], [1.052119, 3.822344, 45.241612], [3.878119, 4.584735, 28.197797], [3.878119, 4.564472, 36.647134], [3.878119, 4.544209, 45.096471], [5.535772, 0.0, 21.933365], [5.535772, -0.020263, 30.382702], [5.535772, -0.040526, 38.832039], [5.535772, -0.060789, 47.281376], [2.942228, 2.805737, 30.382702], [2.942228, 2.785474, 38.832039], [2.942228, 2.765211, 47.281376], [-0.0, -0.005066, 24.045699], [-0.0, -0.025329, 32.495036], [-0.0, -0.045592, 40.944373], [2.826, 2.820934, 24.045699], [2.826, 2.800671, 32.495036], [2.826, 2.780408, 40.944373], [2.826, 2.826, 0.0], [-0.0, -0.015197, 28.270367], [-0.0, -0.03546, 36.719704], [-0.0, -0.055723, 45.169041], [2.826, 2.810803, 28.270367], [2.826, 2.79054, 36.719704], [2.826, 2.770277, 45.169041], [2.800912, -0.010132, 26.158033], [2.800912, -0.030395, 34.60737], [2.800912, -0.050658, 43.056707], [0.025088, 2.815868, 26.158033], [0.025088, 2.795605, 34.60737], [0.025088, 2.775342, 43.056707], [2.851088, 0.0, 21.933365], [2.851088, -0.020263, 30.382702], [2.851088, -0.040526, 38.832039], [2.851088, -0.060789, 47.281376], [5.626912, 2.805737, 30.382702], [5.626912, 2.785474, 38.832039], [5.626912, 2.765211, 47.281376]]}, "structure_after_relaxing_A": {"symbols": ["O", "O", "O", "O", "O", "O", "O", "O", "O", "O", "O", "O", "O", "O", "O", "O", "O", "O", "O", "O", "O", "O", "O", "O", "O", "O", "O", "O", "O", "O", "O", "O", "O", "Ta", "Ta", "Ta", "Ta", "Ta", "Ta", "Ta", "Ta", "Ta", "Ta", "Ta", "K", "K", "K", "K", "K", "K", "K", "K", "K", "K", "K", "O", "O", "O", "O", "O", "O", "O", "O", "O", "O", "O", "O", "O", "O", "O", "O", "O", "O", "O", "O", "O", "O", "O", "O", "O", "O", "O", "O", "O", "O", "O", "O", "O", "O", "O", "O", "O", "O", "O", "Zr", "Zr", "Zr", "Zr", "Zr", "Zr", "Zr", "Zr", "Zr", "Zr", "Zr", "Zr", "Zr", "Sr", "Sr", "Sr", "Sr", "Sr", "Sr", "Sr", "Sr", "Sr", "Sr", "Sr", "Sr", "Sr"], "cell": [[5.652, 0.0, 0.0], [0.0, 5.652, 0.0], [0.0, -0.065855, 49.39371]], "positions": [[1.210393, 1.473185, 49.187042], [1.413001, 1.413006, 7.975738], [1.41154, 1.41318, 15.949434], [4.239001, 1.412994, 7.9758], [4.23867, 1.413065, 15.951657], [1.537249, 4.377823, 49.191801], [1.412999, 4.239006, 7.975738], [1.412414, 4.238855, 15.947892], [4.238999, 4.238994, 7.9758], [4.23903, 4.237746, 15.951736], [0.015019, 0.004581, 1.949037], [3.1e-05, -2.7e-05, 9.969711], [0.002499, -0.002941, 17.940503], [2.815213, 2.825758, 2.03897], [2.825969, 2.825973, 9.969711], [2.817941, 2.825488, 17.940369], [1.41324, 1.405325, 3.99251], [1.413001, 1.413006, 11.963684], [1.44345, 1.377018, 19.970896], [4.248579, 1.410956, 3.984144], [4.239001, 1.412994, 11.963623], [4.231626, 1.407483, 19.939512], [1.407604, 4.241037, 3.991645], [1.412999, 4.239006, 11.963684], [1.414577, 4.242528, 19.963233], [4.243313, 4.246291, 3.983193], [4.238999, 4.238994, 11.963623], [4.199826, 4.272719, 19.95591], [5.650745, 0.000636, 5.976396], [5.651969, 2.7e-05, 13.957595], [2.828608, 2.826473, 5.993466], [2.826031, 2.826027, 13.957595], [2.841707, 2.811865, 21.89064], [-0.005706, 0.002717, -0.035112], [0.0, 0.0, 7.975769], [0.002043, -0.000453, 15.948288], [2.826, 2.826, 7.975769], [2.827298, 2.825762, 15.948156], [-0.0036, 0.009391, 3.994001], [0.0, 0.0, 11.963653], [0.010635, 0.004127, 19.947863], [2.819949, 2.835529, 3.97989], [2.826, 2.826, 11.963653], [2.839142, 2.830193, 19.947647], [2.825787, 0.003729, 1.998352], [2.826033, -1.8e-05, 9.969711], [2.828588, 0.000677, 17.920375], [5.649207, 2.829055, 1.99852], [5.651967, 2.825982, 9.969711], [5.655103, 2.82644, 17.937084], [2.825614, 0.002389, 5.983856], [2.825967, 1.8e-05, 13.957595], [-0.001426, 2.828478, 5.983849], [3.3e-05, 2.826018, 13.957595], [0.004659, 2.832218, 21.997828], [1.104528, 1.716442, 24.163176], [1.052119, 1.748604, 32.422465], [1.052279, 1.727016, 40.87753], [3.893482, 1.063273, 24.017684], [3.878119, 1.026738, 32.567606], [3.875109, 1.003073, 41.008528], [4.104806, 1.20511, -0.153785], [1.764772, 4.586416, 23.95249], [1.773881, 4.574604, 32.422465], [1.772277, 4.553332, 40.878962], [4.534878, 3.938326, 24.225088], [4.599881, 3.852738, 32.567606], [4.602358, 3.829827, 41.010339], [4.449431, 4.107066, -0.148508], [0.078849, -0.023435, 26.170978], [0.116228, -0.030395, 34.60737], [0.091857, -0.04274, 43.058267], [2.756671, 2.818101, 26.170971], [2.709772, 2.795605, 34.60737], [2.733622, 2.77795, 43.049966], [1.775398, 1.040973, 28.325925], [1.773881, 1.016607, 36.792275], [1.779282, 0.988098, 45.214442], [4.606586, 1.765417, 28.229803], [4.599881, 1.738472, 36.647134], [4.602696, 1.718191, 45.121843], [1.056874, 3.867641, 28.347574], [1.052119, 3.842607, 36.792275], [1.042273, 3.815154, 45.20885], [3.873978, 4.594473, 28.21563], [3.878119, 4.564472, 36.647134], [3.876365, 4.548278, 45.116132], [5.619515, -0.00186, 21.890611], [5.546709, -0.022595, 30.388245], [5.535772, -0.040526, 38.832039], [5.596951, -0.06377, 47.292256], [2.934621, 2.801803, 30.388302], [2.942228, 2.785474, 38.832039], [2.887545, 2.776396, 47.250978], [0.006413, -0.003885, 24.077282], [0.0, -0.025329, 32.495036], [-0.00206, -0.046736, 40.941552], [2.823847, 2.823418, 24.077337], [2.826, 2.800671, 32.495036], [2.827334, 2.779095, 40.939478], [2.82421, 2.830444, -0.043944], [0.000218, -0.011909, 28.278728], [0.0, -0.03546, 36.719704], [0.001999, -0.056476, 45.165944], [2.831236, 2.815103, 28.278762], [2.826, 2.79054, 36.719704], [2.823118, 2.770233, 45.158362], [2.81483, -0.004344, 26.131854], [2.800912, -0.030395, 34.60737], [2.804708, -0.056244, 43.052628], [0.020699, 2.828383, 26.189096], [0.025088, 2.795605, 34.60737], [0.019657, 2.767614, 43.052933], [2.840148, 0.010743, 21.962574], [2.848213, -0.014228, 30.380131], [2.851088, -0.040526, 38.832039], [2.835142, -0.063743, 47.277487], [5.630682, 2.811309, 30.388405], [5.626912, 2.785474, 38.832039], [5.637012, 2.764665, 47.277229]]}}, "run_times": ["r²SCAN relaxation of a strained layer in the DFT code, 4 runs (20 atoms): 18 to 53 s each on 16 vCPUs (AMD EPYC).", "r²SCAN bands and permittivity of a strained layer in the DFT code, 2 runs (20 atoms): 48 to 71 s each on 16 vCPUs (AMD EPYC).", "r²SCAN, HSE06, dielectric-dependent hybrid and spin–orbit levels of a strained layer in the DFT code, 2 runs (20 atoms): 62 to 118 s each on 16 vCPUs (AMD EPYC).", "r²SCAN relaxation of the superlattice (120 atoms): 234 s on 16 vCPUs (AMD EPYC)."]}